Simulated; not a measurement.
{"formula": "Th2O(PO4)2", "space_group": "Cmce", "property": "point defect", "of": {"defect": "N on O's site", "site": ["O", "16g", 0.167, 0.1822, 0.416]}, "method": {"name": "HSE06 supercell at one k-point, with the atoms held where r²SCAN left them after a search in PBEsol, and corrected for its size", "program": "VASP 6.6.1, with our DFT code for the band gap and the permittivities, and pydefect 0.10.1 for the correction"}, "notes": ["Only the nearest neighbours are listed, so longer bonds may be left out.", "The remaining notes are on the crystal's structure and ground state.", "The gap in r²SCAN is typically 20 to 30% too narrow, by our tests."], "caution": "Some of these results are doubtful; see the notes after them.", "structure": {"cell": {"a": 7.219, "b": 9.266, "c": 12.915}, "sites": [["Th", "8f", 0, 0.2072, 0.0725], ["P", "8f", 0, 0.1104, 0.3595], ["O", "4a", 0, 0, 0], ["O", "8f", 0, 0.0519, 0.6236], ["O", "8f", 0, 0.1462, 0.2448], ["O", "16g", 0.167, 0.1822, 0.416]], "relaxed_in": "r²SCAN", "starting_structure": "a calculated one from the Materials Project"}, "values": {"host_band_gap_eV": 6.95, "stable_charges": null, "transition_levels": [{"charges": "+3/+2", "above_valence_band_eV": 0.41, "below_conduction_band_eV": 6.54}, {"charges": "+2/0", "above_valence_band_eV": null, "below_conduction_band_eV": null}, {"charges": "0/-1", "above_valence_band_eV": 2.45, "below_conduction_band_eV": 4.5}]}, "ground_state": {"method": "r²SCAN", "program": "our DFT code", "energy_above_hull_meV_per_atom": 9, "magnetic_order": "none"}, "notes_on_the_results": {"notes": ["Charges from +3 to −1 were calculated, in a supercell of 104 atoms whose images lie 11.7 Å apart. There, at one mean-value k-point, away from Γ, VASP relaxed 20 defect structures with PBEsol, and then, with r²SCAN, the best at each charge that the defect held. A relaxation stops, often at its first step in the second functional, once it is predicted to gain under 4 meV more in the first or 8 meV in the second, and that gain is counted. One that runs out of steps may have up to 50 meV left. The size correction (after Kumagai and Oba) uses a static permittivity of 8.7 to 9.6 by axis. Of three sites it is on the one that is lowest at a charge of −1, by 0.59 and 1.62 eV in PBEsol. Its other charges were started only there, and on another site its levels may differ. Of the four sites that O has, only three were calculated.", "VASP then ran HSE06 on five of the defect's structures and on the perfect cell, with the atoms held. Those are the states that were stable in r²SCAN or might become so, and the hybrid hasn't tested any other charge. The valence-band top is the perfect cell's highest level, moved by r²SCAN's step from its k-point to the true top, and the gap of 7.0 eV is HSE06's by our DFT code. These values leave out spin–orbit coupling, which narrows the ground state's gap by 0.10 eV.", "The study in r²SCAN has these doubts. The closed shell at a charge of +1 came out unstable beside a stable open one, from whose structure it wasn't started. So a lower form or spin of it may have been missed, and its energy and levels aren't settled. The hybrid ran only on its structures, so a level beside a charge of +1 isn't settled here either.", "As the Fermi level rises through the gap, the defect's charge seems to go from +3 to +2, then 0, then −1. (+3/+2) lies 0.41 eV above the valence-band top and 6.54 eV below the conduction-band bottom. (+2/0) isn't settled, and came out 1.79 eV above the valence-band top and 5.16 eV below the conduction-band bottom. It takes more than one electron at once (negative U), and there the charge +1 lies 0.19 eV higher. (0/−1) lies 2.45 eV above the valence-band top and 4.50 eV below the conduction-band bottom.", "Counting from the valence-band top, the study from r²SCAN's energies, in the same gap, has (+3/+2) at 0.48 eV; (+2/0) at 1.72 eV; (0/−1) at 2.49 eV. Not all of that study's levels are settled.", "At a charge of −1, it has 1 P at 1.57 Å and 1 Th at 2.30 Å, where O had 1 P at 1.56 Å and 1 Th at 2.42 Å. At a charge of 0, with one unpaired electron and 76% of the atoms' spin on one N, it has 1 P at 1.63 Å and 1 Th at 2.45 Å, where O had 1 P at 1.56 Å and 1 Th at 2.42 Å. At a charge of +2, with one unpaired electron and 90% of the atoms' spin on one N and one O, it has 1 O at 1.34 Å and 1 P at 1.73 Å, where O had 1 P at 1.56 Å, and lies 0.5 Å off the site, and one O atom has moved 1.5 Å towards the defect's site. At a charge of +3, it has 1 O at 1.24 Å, where O had 1 P at 1.56 Å (of which 1 P is now 1.79 Å away), and lies 0.7 Å off the site, and one O atom has moved 1.8 Å towards the defect's site.", "At a charge of +3, HSE06 leaves a force of 1.4 eV/Å, net of any in the perfect cell, on an atom, so that state might gain up to some tenths of an eV by relaxing.", "Much of the conduction-band bottom lies on Th, whose 5f levels r²SCAN misplaces, so the defect's levels are less sure than usual.", "In the study in r²SCAN, the last hole at a charge of +3 is bound hardly more deeply, if at all, than one that traps itself in the perfect crystal, which gains 1.14 eV with its self-interaction avoided. So it may belong or pass to the host, and that charge may not be stable. HSE06 often makes so wide a gap too narrow, by a few tenths of an eV or, in the widest, by over 2 eV, so levels may lie further from one edge or both than is given, and one just inside the true gap may be missed."], "on_the_method": {"known_error": "Only two deep acceptors' levels were checked, which were 0.06 and 0.13 eV deeper than measured."}}, "run_times": {"this_property": ["Our DFT code, r²SCAN single point (26 atoms, 24 k-points): 16 s on 4 vCPUs (Intel Xeon).", "Our DFT code, HSE06 single point (26 atoms, 16 k-points): 49 s on 16 vCPUs (AMD EPYC).", "Our DFT code, r²SCAN single point with band energies (26 atoms, 75 k-points, bands at 4 k-points): 6 s on 16 vCPUs (AMD EPYC).", "Our DFT code, r²SCAN DFPT Γ-point phonons, permittivity and Born charges with their ground state (26 atoms, 24 k-points, further k-points of its own for the field's response): 84 s on 16 vCPUs (Intel Xeon).", "pydefect, finite-size charge corrections, 25 runs: 2 to 3 s each on 4 vCPUs, summing to 53 s.", "Its runs, timed or not, include those on the perfect crystal, and the semilocal search for the defect's structures."]}}